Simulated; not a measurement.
{"formula": "Cu2CdSiS4", "space_group": "Pmn2_1", "property": "surface energy and band edges", "of": {"face": "(1 1 0)", "termination": "CdS, with CuS at 0.38 Å beneath it as cut"}, "method": {"name": "r²SCAN on a slab, with HSE06 for the band edges that are marked so", "program": "dft", "known_error": "In our tests on ten faces, ionisation energies were on average 0.4 eV off in HSE06 and 0.8 in r²SCAN, and up to 1.1 and 1.7 too low (MgO), and seven faces' affinities 0.3 and 0.4 eV off on average, and up to 0.9 and 1.2; the surface energy is untested."}, "notes": ["The cut breaks 6.4 Cu–S (2.31 to 2.32 Å) and 3.2 Cd–S (2.56 Å) bonds per nm², for the two new faces together.", "The slab is bare and stoichiometric. A learned potential (PET-OMat) chose its cut and starting positions, from which r²SCAN relaxed it, with its middle held. A reconstruction may have been missed.", "The remaining notes are on the crystal's structure and ground state.", "r²SCAN puts Cu's and Ag's filled d levels too high, so such a compound's gap is typically 0.6 to 1.1 eV too narrow, and can close."], "values": {"surface_energy_J_per_m2": 0.33, "ionisation_energy_eV": 4.96, "electron_affinity_eV": 3.53, "ionisation_energy_hse06_eV": 5.64, "electron_affinity_hse06_eV": 3.3, "gap_at_face_eV": 1.44, "tensile_surface_stress_averaged_over_directions_N_per_m": -0.3, "outer_atoms_move_out_from_slab_middle_A": {"S": 0.08, "Cd": -0.59}}, "structure": {"cell": {"a": 7.61, "b": 6.439, "c": 6.241}, "sites": [["Cu", "4b", 0.2485, 0.1752, 0], ["Cd", "2a", 0, 0.3469, 0.4969], ["Si", "2a", 0, 0.6809, 0.9934], ["S", "2a", 0, 0.3589, 0.9041], ["S", "2a", 0, 0.7086, 0.3359], ["S", "4b", 0.2238, 0.8405, 0.8653]], "relaxed_in": "r²SCAN", "starting_structure": "a calculated one from the Materials Project", "slab": {"atoms": 80, "thickness_A": 24.6, "surface_cell": {"a": 6.24, "b": 9.97, "gamma": 90.0}}}, "ground_state": {"method": "r²SCAN", "program": "dft", "energy_above_hull_meV_per_atom": 0, "magnetic_order": "none"}, "run_times": {"this_property": ["The learned potential PET-OMat, first guess at the structure, which DFT may not use (16 atoms): 9 s on 4 vCPUs (Intel Xeon).", "The learned potential PET-OMat, screening and relaxations of candidate slabs, 3 runs (at most 128 atoms): from 59 s (1 face) to 5.2 min (14 faces) on 16 vCPUs (Intel Xeon), summing to 8.3 min.", "r²SCAN relaxation in a fixed cell, 6 runs (cell with vacuum): from 65 s (32 atoms, 9 k-points, 4 steps) to 11 min (96 atoms, 3 k-points, 5 steps) on 16 vCPUs, summing to 25 min.", "r²SCAN single point, 7 runs: from 20 s (16 atoms, 48 k-points) to 2.2 min (64 atoms, 2 k-points, cell with vacuum) on 4 vCPUs, summing to 7.7 min.", "r²SCAN single point, 5 runs (cell with vacuum): from 33 s (48 atoms, 12 k-points) to 6.6 min (96 atoms, 8 k-points) on 16 vCPUs (AMD EPYC), summing to 13 min.", "r²SCAN single point with band energies, 3 runs (cell with vacuum): from 2.3 min (48 atoms, 12 k-points, bands at 16 k-points) to 18 min (96 atoms, 8 k-points, bands at 14 k-points) on 16 vCPUs (AMD EPYC), summing to 29 min.", "r²SCAN single point with band energies, 2 runs (16 atoms, bands at 1 k-point): 19 s (36 k-points) and 25 s (54 k-points) on 4 vCPUs (AMD EPYC).", "HSE06 single point with band energies (16 atoms, 54 k-points, bands at 1 k-point): 2.1 min on 16 vCPUs (AMD EPYC).", "HSE06 single point, 2 runs (4 k-points, cell with vacuum): 5.0 min (32 atoms) and 63 min (48 atoms) on 16 vCPUs (AMD EPYC).", "HSE06 single point (64 atoms, 2 k-points, cell with vacuum): 15 min on 32 vCPUs (Intel Xeon).", "Together these used 47 vCPU-hours.", "These runs were for 3 cuts of its faces together."]}}